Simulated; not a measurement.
{"formula": "HfPdAuIn", "space_group": "F-43m", "property": "plasma frequency and Fermi velocity", "method": {"name": "r²SCAN", "program": "The DFT code and BoltzTraP2 26.3.1", "known_error": "In our tests on 28 metals, its plasma frequencies missed the measured ones by 13% in the median and were mostly too high, most of all in the magnets Fe and FeSn, at 1.7 and 2.6 times the measured."}, "notes": ["BoltzTraP2 interpolated the bands from 256 irreducible k-points. The sums over the Fermi surface are at 300 K, without spin–orbit coupling. The plasma frequency is Drude's, unscreened. All electrons are taken to have one mean free path λ, which isn't calculated. Correlations that make electrons heavier are left out."], "structure": {"cell": {"a": 6.639}, "sites": [["Hf", "4a", 0, 0, 0], ["Pd", "4c", 0.25, 0.25, 0.25], ["Au", "4d", 0.75, 0.75, 0.75], ["In", "4b", 0.5, 0.5, 0.5]], "relaxed_in": "r²SCAN", "starting_structure": "a calculated one from the Alexandria database"}, "values": {"plasma_frequency_eV": 5.28, "rms_fermi_velocity_1e5_m_per_s": 7.13, "resistivity_times_mean_free_path_1e-16_ohm_m2": 13.0}, "ground_state": {"method": "r²SCAN", "program": "dft", "energy_above_hull_meV_per_atom": 68, "magnetic_order": "none"}, "notes_on_the_results": {"notes": ["On their own k-mesh, these sums have 0.38 states per eV and atom at the Fermi level."]}, "run_times": {"this_property": ["r²SCAN single point with band energies, 5 runs (4 atoms, 9×9×9 k-mesh): from 7 s (bands at 45 k-points) to 22 s (bands at 320 k-points) on 4 vCPUs (AMD EPYC), summing to 74 s.", "BoltzTraP2, band interpolation and Boltzmann transport, 3 runs (4 atoms, 3 bands): from 6 s (104 irreducible k-points) to 8 s (256 irreducible k-points) on 4 vCPUs (AMD EPYC), summing to 21 s.", "Together these used 6.3 vCPU-minutes."]}}